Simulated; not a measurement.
{"formula": "K2PbBi2", "space_group": "C2/m", "property": "Bader charges", "method": {"name": "r²SCAN+rVV10, with Bader's analysis of the density", "program": "our DFT code", "known_error": "In our tests on over 100 crystals, our DFT code's and VASP's mean charges of an element differed by 0.01 e in the median, and by about 0.3 e at most, in perchlorates, where our DFT code's match a calculation with all the electrons."}, "notes": ["Sites are numbered by element in the order of the structure's list, and are given only where an element's atoms differ by 0.05 e or more.", "A Bader charge is not an oxidation state: in a salt it's usually smaller, and in an alloy it also counts how the atoms share the space.", "Our own script averages the atoms' charges, and gives any maximum of the density on a bond between two like atoms of a non-metal or metalloid to those atoms.", "The values leave out spin–orbit coupling.", "The remaining notes are on the crystal's structure and ground state.", "Without spin–orbit coupling, the gap in r²SCAN+rVV10 of a compound of Pb, Bi or Po can be far wider than the real one, as it is in PbTe and Bi₂Te₃.", "With spin–orbit coupling a gap in r²SCAN+rVV10 is usually too narrow, so it needn't be nearer the real one than the gap without."], "values": {"mean_charges_e": {"K": 0.75, "Pb": -0.06, "Bi": -0.72}, "charges_of_unlike_sites_e": {"Bi1": -0.54, "Bi2": -0.9}, "mean_basin_volumes_Å3": {"K": 24.0, "Pb": 39.6, "Bi": 50.6}}, "structure": {"cell": {"a": 12.76, "b": 5.722, "c": 11.538, "beta": 116.26}, "sites": [["K", "4i", 0.0025, 0, 0.1753], ["K", "4i", 0.1695, 0, 0.593], ["Pb", "4i", 0.2871, 0, 0.1513], ["Bi", "4i", 0.3643, 0, 0.9311], ["Bi", "4i", 0.4677, 0, 0.6131]], "relaxed_in": "r²SCAN+rVV10", "starting_structure": "a calculated one from the Alexandria database"}, "ground_state": {"method": "r²SCAN+rVV10", "program": "our DFT code", "energy_above_hull_meV_per_atom": 14, "magnetic_order": "none"}, "notes_on_the_results": {"notes": ["The remaining notes are on the crystal's structure and ground state.", "Spin–orbit coupling takes the ground state's density of states at the Fermi level from 0.00 to 0.09 per eV per atom."]}, "run_times": {"this_property": ["Our DFT code, r²SCAN+rVV10 single point with Bader charges (10 atoms, 120 k-points): 10 s on 16 vCPUs (Intel Xeon)."]}}